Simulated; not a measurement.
{"series": "Cu(dmap)2* + H* → Cu(dmap)* + Hdmap* (Hdmap is 1-dimethylamino-2-propanol, C5H13NO) (dmap is 1-dimethylamino-2-propoxide, C5H12NO) on θ-CuAl₂(001)", "what_changes": "the layer that covers the face", "about": "These values are gathered from the members' own records, and the series may have further members that aren't given here. A pair of members is compared in the methods that have both. The methods disagree on it if two put it in opposite orders, each by more than any stated margin, and it's otherwise too close to tell if one is within that margin. Signs are counted likewise. A percentage is null where the mean size is within the margin. Agreement between methods doesn't show that they're right.", "quantities": [{"quantity": "the top above the reactants, in eV", "methods_and_checks": ["Plane-wave PAW DFT. rev-vdW-DF2 made the structures and vibrations, from starts that learned potentials proposed, and r²SCAN+rVV10, optB88-vdW and RPBE are single points on those structures. optB88-vdW is close kin to rev-vdW-DF2, so their agreement shows little. RPBE has no dispersion, so it binds large fragments too weakly, to the slab and to each other. A star marks what is adsorbed. Energies are electronic, with no zero-point energy unless they say so. PET-MAD ran with D3 dispersion. A covered cell keeps its whole layer, and no barrier to getting through that is counted. Against 15 barriers of small molecules on Ru, Rh, Ir and NiAl, derived from measurements (three are those of functionals that match molecular beams, one of them RPBE), the mean absolute error was 0.41 eV (46% of the mean size) in rev-vdW-DF2, 0.50 (55%) in r²SCAN+rVV10, 0.35 (39%) in optB88-vdW and 0.16 (18%) in RPBE. On average rev-vdW-DF2 put the 7 from the gas 0.56 eV (77%) too low, the 5 splittings on the surface 0.29 eV (31%) too low and the 3 recombinations 0.28 eV (22%) too high. In rev-vdW-DF2, 29 differences between them of over 0.2 eV (0.87 on average) were 58% off, and 86% had the right sign. So rev-vdW-DF2 missed our pass mark (0.2 eV and 25%, with differences under 50% off and 85% right in sign). RPBE met it. Trends between faces are barely tested. No measured case had a halogen, a precursor or a large ligand, or was on Mo or a silicide. That check is of clean faces. Among spectators only two values were checked, water's binding among O on Ru and CO's barrier to burning among O on Rh (with 0.44 of a layer, against the measured 0.5), and the mean absolute error was 0.18 eV (20% of the mean size) in rev-vdW-DF2, 0.33 (37%) in r²SCAN+rVV10, 0.18 (21%) in optB88-vdW and 0.27 (30%) in RPBE. These are too few for a pass."], "members": [{"member": "none", "note": "The Cu–O distance is already 2.26 Å in the minimum before this saddle, which is past what counts as a bond. ", "r²SCAN+rVV10": 1.25, "optB88-vdW": 1.43, "RPBE": 1.27}, {"member": "H*, 30 in the cell, or 16.4 a nm²", "note": "The Cu–O distance is already 2.46 Å in the minimum before this saddle, as such a bond is stretched in the reactant too. Its own record lists doubts. ", "rev-vdW-DF2": 1.95, "r²SCAN+rVV10": 2.4, "optB88-vdW": 2.15, "RPBE": 1.99}]}]}